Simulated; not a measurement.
{"formula": "Bi2Se2S", "space_group": "R3m", "property": "point defect", "of": {"defect": "F on S's site"}, "method": {"name": "HSE06 supercell at one k-point, with the atoms held where r²SCAN+rVV10 left them after a search in PBEsol, and corrected for its size", "program": "VASP 6.6.1, with our DFT code for the band gap and the permittivities, and pydefect 0.10.1 for the correction"}, "notes": ["Charges from +1 to −1 were calculated, in a supercell of 50 atoms whose images lie 10.9 Å apart. There, at one mean-value k-point, away from Γ, VASP relaxed ten defect structures with PBEsol, and then, with r²SCAN+rVV10, the best at each charge that the defect held. A relaxation stops, often at its first step in the second functional, once it is predicted to gain under 4 meV more in the first or 8 meV in the second, and that gain is counted. One that runs out of steps may have up to 50 meV left. The size correction (after Kumagai and Oba) uses a static permittivity of 13 to 83 by axis.", "Only the nearest neighbours are listed, so longer bonds may be left out.", "A shallow level's depth isn't the hybrid's own, since the model takes its mass and permittivity from the study in r²SCAN.", "The remaining notes are on the crystal's structure and ground state.", "The ground state's two gaps alone don't show whether spin–orbit coupling has inverted the bands.", "Without spin–orbit coupling, the gap in r²SCAN+rVV10 of a compound of Pb, Bi or Po can be far wider than the real one, as it is in PbTe and Bi₂Te₃.", "With spin–orbit coupling a gap in r²SCAN+rVV10 is usually too narrow, unless the bands are inverted, so it needn't be nearer the real one than the gap without."], "caution": "Some of these results are doubtful; see the notes after them.", "structure": {"cell": {"a": 4.104, "c": 28.899}, "sites": [["Bi", "3a", 0, 0, 0], ["Bi", "3a", 0, 0, 0.1981], ["Se", "3a", 0, 0, 0.3876], ["Se", "3a", 0, 0, 0.5985], ["S", "3a", 0, 0, 0.8168]], "relaxed_in": "r²SCAN+rVV10", "starting_structure": "a calculated one from the Open Quantum Materials Database"}, "values": {"host_band_gap_eV": 1.11, "stable_charges": [1, 0], "transition_levels": [{"charges": "+1/0", "above_valence_band_eV": 1.11, "below_conduction_band_eV": 0.0, "kind": "shallow donor"}]}, "ground_state": {"method": "r²SCAN+rVV10", "program": "our DFT code", "energy_above_hull_meV_per_atom": 23, "magnetic_order": "none"}, "notes_on_the_results": {"notes": ["VASP then ran HSE06 on two of the defect's structures and on the perfect cell, with the atoms held. Those are the states that were stable in r²SCAN or might become so, and the hybrid hasn't tested any other charge. The valence-band top is the perfect cell's highest level, moved by r²SCAN's step from its k-point to the true top, and the gap of 1.1 eV is HSE06's by our DFT code. These values leave out spin–orbit coupling, which narrows the ground state's gap by 0.65 eV.", "As the Fermi level rises through the gap, the defect's charge goes from +1 to 0. (+1/0) is shallow: no deeper state of its electron was found, and a hydrogen-like model with a calculated band mass of 0.21 free-electron masses binds it by under 0.01 eV. No negative state was found to be stable in the gap.", "Counting from the valence-band top, the study from r²SCAN+rVV10's energies, in the same gap, has (+1/0) shallow, under 0.01 eV from the conduction-band bottom by a hydrogen-like model.", "At a charge of +1, it has 3 Bi at 2.49 to 2.56 Å, where S had 3 Bi at 2.75 Å, and lies 0.7 Å off the site.", "In HSE06 some of the charge is in a band at a charge of 0, so that state is left out.", "At a charge of −1 the extra electrons spread widely from each of the search's usual starting structures that settled in PBEsol, whose conduction band lies too low. So four distorted starting structures were relaxed again at a k-point where that band lies 0.33 eV higher. None gave a settled structure with those electrons localised in the gap. A DX centre isn't ruled out.", "These further numbers aren't settled. A state at a charge of 0 isn't counted, since some of the charge is in a band. If it is counted, then by HSE06's own states, at +1 and 0, (+1/0) lies 0.28 eV inside the conduction band. The energy of so spread an electron depends on the cell. At its one k-point, the perfect crystal's lowest empty level lies 0.53 eV above the conduction-band bottom, and the electron gains up to 0.09 eV by exchange with itself.", "The remaining notes are on the crystal's structure and ground state.", "The crystal lies 23 meV per atom above another structure of this formula, one built by analogy with a form of Bi₂Te₂S, in space group R-3m."], "on_the_method": {"known_error": "Twenty donors' levels were 0.13 eV from measured ones on average, but the eight deeper than 0.1 eV were 0.3 off and the worst 1.2."}}, "run_times": {"this_property": ["Our DFT code, r²SCAN single point, 2 runs (5 atoms): 7 s (100 k-points) and 9 s (338 k-points) on 4 vCPUs (AMD EPYC).", "Our DFT code, r²SCAN single point with band energies, 2 runs (5 atoms, 200 k-points): 10 s (bands at 7 k-points) and 19 s (bands at 104 k-points) on 4 vCPUs (AMD EPYC).", "Our DFT code, HSE06 single point with band energies (5 atoms, 121 k-points, bands at 5 k-points): 90 s on 16 vCPUs (AMD EPYC).", "Our DFT code, r²SCAN single point with band energies (5 atoms, 144 k-points, bands at 4 k-points): 7 s on 4 vCPUs (AMD EPYC).", "Our DFT code, r²SCAN DFPT Γ-point phonons, permittivity and Born charges with their ground state (5 atoms, 200 k-points, 675-point k-mesh for the density and further k-points of its own for the field's response): 69 s on 16 vCPUs (AMD EPYC).", "pydefect, finite-size charge corrections, 10 runs: 2 to 3 s each on 4 vCPUs, summing to 24 s.", "Its runs, timed or not, include those on the perfect crystal, and the semilocal search for the defect's structures."]}}